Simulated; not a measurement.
{"property": "core-level binding energies and their shifts (XPS)", "surface": "bare Cu(100)", "species": "SiH3(NiPr2) ((diisopropylamino)silane), after a reaction on the surface. It is split into C6H16NSi (bonded to the surface's Cu) and H (bonded to the surface's Cu). Within the adsorbate 1 Si–H bond opened.", "structure_from": "r²SCAN+rVV10 in our DFT code relaxed it, after a search with a learned potential. That search was for the whole adsorbate and met this product on the way, so other products may lie lower, and the barrier to it wasn't calculated. In that functional it lies at -1.88 eV from the clean slab and the free adsorbate.", "series": ["Core levels of the products of the adsorption of the monoaminosilanes on bare Cu(100), changing the amino group"], "slab": "The slab was cut from the bulk crystal, with 4 atomic layers. The lowest 2 are held at the bulk's places. Here its cell has 64 Cu, Si, 17 H, 6 C and N in all, on 1.01 nm², which makes 0.99 of the added species per nm².", "definition": "A binding energy is the energy that takes one electron out of that atom's core shell, with the other electrons relaxed and the nuclei held, as in the main line of an X-ray photoelectron spectrum (XPS). It counts from the Fermi level. For a shift from a gas, the clean face's work function is added. A shift is this line less the other, so that a positive one is a higher binding energy. Its initial-state part is the change in the depth of the shell's Kohn–Sham level without a hole, and its final-state part is the rest, which is negative where the hole is better screened. Satellites, multiplets and vibrations are left out.", "method": "Plane-wave PAW DFT in VASP 6.6.1, in r²SCAN, RPBE and PBEsol, all on that one structure, with a cutoff of 450 eV, real-space projectors, Gaussian smearing of 0.15 eV, a shifted 4×4 mesh, and the Coulomb kernel cut off across the vacuum. The PAW files are Cu, Si_GW, H, C and N_GW. Each energy is the difference of two self-consistent total energies, with and without the hole (ΔSCF). The hole is spherical and has no spin, and the rest of the core is frozen. The runs have no spin. The electron goes to the Fermi level. Our own classical correction, for a charge and its mirror image with the calculated dipole, takes out the repulsion of the hole's periodic images. Charges are Bader's, from critic2, and count the hole's own. They're only a rough guide to a shift, since a hole makes its atom's basin swell, and the border between two atoms of one element moves easily. So a species' gain of Bader electrons overstates what the hole draws from the slab, most of all where its atom is bonded to the surface. A bond here is a distance within about 0.4 Å of the sum of two covalent radii. For H that is 0.3 Å, so a line's fragment may be named without an H that bridges to the surface.", "scale": "The calculation gives only differences, so each functional is made to match one measured line of each element, which no shift depends on: Si 2p3/2 at 107.1 eV in SiH4 gas (our estimate from the 107.3 eV that Ozaki et al., 2016 give for Si 2p, which we take for the doublet's centre); N 1s at 405.52 eV in NH3 gas (as given by Jana and Herbert, 2023); C 1s at 290.84 eV in CH4 gas (as given by Wang and Chong, 2025); Cu 2p3/2 at 932.7 eV from the Fermi level in copper (as given by the X-Ray Data Booklet).", "known_errors": "Our lab check was on faces of metals, clean and with atoms or small molecules. r²SCAN missed 19 measured shifts of the substrate's own top atoms by 0.07 eV on average, or 20% of their mean size (RPBE by 0.06 eV and PBEsol by 0.06 eV), and by 0.1 at most, and had the right sign in 15 of the 15 of 0.2 eV or more. It missed 34 binding energies by 0.20 eV on average, or 0.05% (RPBE by 0.26 eV and PBEsol by 0.27 eV), and by 0.7 at most. In a change of those from one species or surface to another it missed by 0.29 eV, or 23% of the changes' mean size. That met our own marks. It had no case like this one, with such a species on this sort of substrate, so these values' errors may be larger. On the molecules by which we chose the PAW files, r²SCAN's shifts differed on average from those of all-electron PySCF, whose whole core relaxes, by 0.18 eV for Si (7%; 6 molecules; 0.11 eV in the final-state part alone), 0.04 eV for N (1%; 8 molecules; 0.02 eV in the final-state part alone), 0.05 eV for C (1%; 10 molecules; 0.03 eV in the final-state part alone) and 0.09 eV for Cu (16%; 3 molecules; 0.10 eV in the final-state part alone). In tests on Al, Cu or Ru, a line moved by 0.02 eV on average and 0.07 at most with the holes twice as far apart, at the same coverage (6 holes, in PBEsol); by 0.01 eV on average and 0.02 at most with a finer k-mesh (6 holes, in PBEsol); by 0.04 eV on average and 0.14 at most with a cutoff of 600 eV and exact projectors (6 holes, in r²SCAN). At the top of a tall species the holes' distance moved one by 0.11 eV. No thicker slab of a metal was tested. No shift of a surface species from a free molecule was checked against measurements, and such a one also has the error of the face's vacuum level. The lines are for this coverage, and include the field of the species in the other cells. In three PBEsol tests outside metals, a quarter of the coverage moved a line by 0.14 to 0.37 eV, or 14 to 27% of the species' change to the vacuum level. A line also depends on its structure: bonds 0.02 Å shorter moved one molecule's Hf 4f by 0.22 eV.", "substrate": {"about": "Its own lines are of a hole in a supercell of 64 atoms of the bulk crystal, at the slab's calculated lattice. The scales' crystals have lattices of their own, so even a pure metal's line can differ a little from the one that sets its scale.", "binding_energy_eV": {"Cu 2p3/2": {"r²SCAN": 932.8, "RPBE": 932.81, "PBEsol": 932.81}}, "clean_face's_work_function_eV": {"r²SCAN": 4.59, "RPBE": 4.37, "PBEsol": 4.68}, "work_function_with_the_species_in_r²SCAN_eV": 3.91}, "lines": [{"line": "Si 2p3/2", "atom": "Si1", "which_is": "Si in C6H16NSi, bonded to 2 H and N, and to 4 Cu of the surface", "atoms_like_it_with_itself": 1, "bond_lengths_ang": {"H": [1.62, 1.65], "N": [1.71], "surface Cu": [2.39, 2.4, 2.41, 2.43]}, "height_over_the_clean_face's_outermost_heavy_atom_ang": 1.6, "binding_energy_eV": {"r²SCAN": 100.14, "RPBE": 100.17, "PBEsol": 100.18}, "shifts": [{"from": "free SiH3(NiPr2)'s Si bonded to 3 H and N", "eV": {"r²SCAN": -1.69, "RPBE": -1.81, "PBEsol": -1.52}, "initial-state_part_in_r²SCAN_eV": 1.48, "final-state_part_in_r²SCAN_eV": -3.17}], "in_r²SCAN": {"bader_charge_without_and_with_the_hole_e": [1.84, 1.03], "species'_gain_of_bader_electrons_with_the_hole": 1.03, "correction_for_the_hole's_images_already_included_eV": -0.01}}, {"line": "N 1s", "atom": "N2", "which_is": "N in C6H16NSi, bonded to 2 C and Si", "atoms_like_it_with_itself": 1, "bond_lengths_ang": {"C": [1.47, 1.48], "Si": [1.71]}, "height_over_the_clean_face's_outermost_heavy_atom_ang": 3.2, "binding_energy_eV": {"r²SCAN": 397.92, "RPBE": 397.97, "PBEsol": 398.06}, "shifts": [{"from": "free SiH3(NiPr2)'s N bonded to 2 C and Si", "eV": {"r²SCAN": -1.12, "RPBE": -1.25, "PBEsol": -1.07}, "initial-state_part_in_r²SCAN_eV": 1.07, "final-state_part_in_r²SCAN_eV": -2.19}], "in_r²SCAN": {"bader_charge_without_and_with_the_hole_e": [-1.54, -1.33], "species'_gain_of_bader_electrons_with_the_hole": 0.59, "correction_for_the_hole's_images_already_included_eV": -0.11}}, {"line": "C 1s", "atom": "C3", "which_is": "C in C6H16NSi, bonded to H, N and 2 C", "atoms_like_it_with_itself": 2, "bond_lengths_ang": {"H": [1.1], "N": [1.47], "C": [1.52, 1.52]}, "height_over_the_clean_face's_outermost_heavy_atom_ang": 3.4, "doubt": "With a hole in every cell the work function is under 2 eV, so the species probably draws too many electrons. In one such test, putting the holes twice as far apart cut those by 30%, and the line by 0.11 eV.", "binding_energy_eV": {"r²SCAN": 285.57, "RPBE": 285.59, "PBEsol": 285.56}, "shifts": [{"from": "free SiH3(NiPr2)'s C bonded to H, N and 2 C", "eV": {"r²SCAN": -1.21, "RPBE": -1.32, "PBEsol": -1.18}, "initial-state_part_in_r²SCAN_eV": 0.59, "final-state_part_in_r²SCAN_eV": -1.8}], "in_r²SCAN": {"bader_charge_without_and_with_the_hole_e": [0.39, -0.71], "species'_gain_of_bader_electrons_with_the_hole": 0.47, "range_of_the_like_atoms'_initial-state_shifts_from_this_one_eV": [0.0, 0.1], "correction_for_the_hole's_images_already_included_eV": -0.15}}, {"line": "C 1s", "atom": "C4", "which_is": "C in C6H16NSi, bonded to 3 H and C", "atoms_like_it_with_itself": 4, "bond_lengths_ang": {"H": [1.09, 1.09, 1.09], "C": [1.52]}, "height_over_the_clean_face's_outermost_heavy_atom_ang": 4.4, "doubt": "With a hole in every cell the work function is under 2 eV, so the species probably draws too many electrons. In one such test, putting the holes twice as far apart cut those by 30%, and the line by 0.11 eV. The hole draws much of an electron from the slab, although it lies over 4 Å above the surface. That state may be weak in a spectrum, whose main line would then lie higher.", "binding_energy_eV": {"r²SCAN": 284.97, "RPBE": 285.1, "PBEsol": 284.95}, "shifts": [{"from": "free SiH3(NiPr2)'s C bonded to 3 H and C", "eV": {"r²SCAN": -0.75, "RPBE": -0.79, "PBEsol": -0.7}, "initial-state_part_in_r²SCAN_eV": 0.58, "final-state_part_in_r²SCAN_eV": -1.33}], "in_r²SCAN": {"bader_charge_without_and_with_the_hole_e": [0.01, -1.11], "species'_gain_of_bader_electrons_with_the_hole": 0.43, "range_of_the_like_atoms'_initial-state_shifts_from_this_one_eV": [-0.03, 0.09], "correction_for_the_hole's_images_already_included_eV": -0.28}}, {"line": "Cu 2p3/2", "atom": "Cu5", "which_is": "surface Cu bonded to H and 8 Cu, and to Si of the species", "atoms_like_it_with_itself": 3, "bond_lengths_ang": {"H": [1.65], "Cu": "2.45 to 2.72", "species Si": [2.39]}, "height_over_the_clean_face's_outermost_heavy_atom_ang": 0.1, "binding_energy_eV": {"r²SCAN": 933.02, "RPBE": 933.02, "PBEsol": 933.03}, "shifts": [{"from": "the substrate's own line", "eV": {"r²SCAN": 0.21, "RPBE": 0.21, "PBEsol": 0.22}, "initial-state_part_in_r²SCAN_eV": 0.16, "final-state_part_in_r²SCAN_eV": 0.05}], "in_r²SCAN": {"bader_charge_without_and_with_the_hole_e": [0.06, 0.56], "range_of_the_like_atoms'_initial-state_shifts_from_this_one_eV": [-0.11, 0.19], "correction_for_the_hole's_images_already_included_eV": 0.0}}, {"line": "Cu 2p3/2", "atom": "Cu6", "which_is": "surface Cu bonded to H and 8 Cu", "atoms_like_it_with_itself": 1, "bond_lengths_ang": {"H": [1.64], "Cu": "2.50 to 2.55"}, "height_over_the_clean_face's_outermost_heavy_atom_ang": 0.0, "binding_energy_eV": {"r²SCAN": 932.67, "RPBE": 932.69, "PBEsol": 932.7}, "shifts": [{"from": "the substrate's own line", "eV": {"r²SCAN": -0.13, "RPBE": -0.12, "PBEsol": -0.11}, "initial-state_part_in_r²SCAN_eV": -0.19, "final-state_part_in_r²SCAN_eV": 0.06}], "in_r²SCAN": {"bader_charge_without_and_with_the_hole_e": [0.08, 0.55], "correction_for_the_hole's_images_already_included_eV": 0.0}}, {"line": "Cu 2p3/2", "atom": "Cu7", "which_is": "surface Cu bonded to 8 Cu, and to Si of the species", "atoms_like_it_with_itself": 1, "bond_lengths_ang": {"Cu": "2.48 to 2.58", "species Si": [2.4]}, "height_over_the_clean_face's_outermost_heavy_atom_ang": 0.0, "binding_energy_eV": {"r²SCAN": 932.82, "RPBE": 932.83, "PBEsol": 932.82}, "shifts": [{"from": "the substrate's own line", "eV": {"r²SCAN": 0.02, "RPBE": 0.02, "PBEsol": 0.01}, "initial-state_part_in_r²SCAN_eV": -0.09, "final-state_part_in_r²SCAN_eV": 0.11}], "in_r²SCAN": {"bader_charge_without_and_with_the_hole_e": [-0.04, 0.45], "correction_for_the_hole's_images_already_included_eV": 0.0}}], "agreement_of_the_functionals": {"shifts_whose_sign_they_agree_on": 6, "shifts_whose_sign_they_disagree_on": 0, "other_shifts_within_0.1_eV_of_zero_in_one_or_more": 1, "their_mean_span": "0.10 eV, or 14% of the shifts' mean size"}, "clean_face's_top_atoms'_binding_energies_in_r²SCAN_eV": ["Cu bonded to 8 Cu, 0.0 Å deep: 932.43", "Cu bonded to 12 Cu, 1.7 Å deep: 932.76"], "structure": {"about": "In Å, with z along the outward normal. The atoms with lines are numbered, and the rest of the species and the slab's nearest atoms follow.", "cell_ang": [[10.07, 0.0, 0.0], [0.0, 10.07, 0.0], [0.0, 0.0, 21.0]], "atoms": ["Si1 0.00 0.00 0.00", "N2 -0.25 0.73 1.53", "C3 0.20 2.11 1.75", "C4 1.35 2.19 2.76", "Cu5 -1.33 -1.26 -1.55", "Cu6 3.81 1.31 -1.57", "Cu7 -1.19 1.32 -1.62", "H -1.07 -1.21 0.08", "H 1.21 -1.11 0.12", "C -0.95 3.05 2.11", "C -0.92 0.06 2.66", "C -2.42 -0.10 2.42", "C -0.27 -1.28 2.99", "H 1.04 1.85 3.75", "H 2.18 1.56 2.43", "H 1.71 3.21 2.85", "H 0.60 2.45 0.79", "H -1.41 2.79 3.07", "H -1.72 3.02 1.33", "H -0.58 4.08 2.18", "H -0.79 0.71 3.52", "H -2.62 -0.78 1.60", "H -2.88 0.86 2.18", "H -2.91 -0.50 3.31", "H 0.80 -1.15 3.18", "H -0.73 -1.72 3.87", "H -0.39 -1.99 2.17", "H 2.58 1.52 -0.50", "Cu 1.39 -1.29 -1.52", "Cu 1.31 1.33 -1.52", "Cu -3.78 -1.22 -1.64", "Cu -2.47 -2.47 -3.36", "Cu 0.06 2.55 -3.38", "Cu -2.47 2.55 -3.36", "Cu 0.06 0.01 -3.33", "Cu -2.47 0.03 -3.37", "Cu -1.22 3.82 -1.64", "Cu 5.07 2.55 -3.36", "Cu 5.06 0.05 -3.36", "Cu 2.55 2.55 -3.38", "Cu -1.23 -3.77 -1.63", "Cu 3.82 3.83 -1.62", "Cu 2.55 0.03 -3.37", "Cu 6.34 1.30 -1.65", "Cu 0.04 -2.46 -3.33", "Cu 3.85 -1.24 -1.63", "Cu 1.29 -6.23 -1.64", "Cu 1.30 -3.77 -1.63", "Cu -3.73 -3.73 -1.63", "Cu -1.22 1.30 -5.16", "Cu 6.34 3.81 -1.62"]}, "run_times": ["the ground state of a slab in VASP, in PBEsol and then RPBE and then r²SCAN (89 atoms): 1,973 s on 16 vCPUs (AMD EPYC).", "a core hole of a slab in VASP, in PBEsol and then RPBE and then r²SCAN, 7 runs (89 atoms): 1,304 to 3,380 s each on 16 vCPUs (AMD EPYC, Intel Xeon)."]}